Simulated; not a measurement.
{"formula": "NdNiSb2", "space_group": "P4/nmm", "property": "Bader charges", "method": {"name": "r²SCAN, with Bader's analysis of the density", "program": "our DFT code", "known_error": "In our tests on ten compounds of lanthanides with 4f in the core, our DFT code's charge on the lanthanide was 0.03 to 0.08 e higher than VASP's, and no other element's differed by more."}, "notes": ["A Bader charge is not an oxidation state: in a salt it's usually smaller, and in an alloy it also counts how the atoms share the space.", "Our own script averages the atoms' charges, and gives any maximum of the density on a bond between two like atoms of a non-metal or metalloid to those atoms.", "Electrons between the atoms, as in an electride, count as an atom's unless the density has a maximum there.", "The values leave out spin–orbit coupling.", "The remaining notes are on the crystal's structure and ground state.", "Nd is calculated as trivalent, with its 4f electrons held in the core, so their moment and levels are left out. Its PAW file is pslibrary's, regenerated with an added f projector that was set by agreement with VASP.", "The ground state's values with spin–orbit coupling are our DFT code's without it, plus the changes that VASP finds in r²SCAN, since our DFT code can't add it with our PAW files that hold 4f electrons in the core."], "values": {"mean_charges_e": {"Nd": 1.54, "Ni": -0.34, "Sb": -0.6}, "mean_basin_volumes_Å3": {"Nd": 20.5, "Ni": 14.5, "Sb": 29.7}}, "structure": {"origin_choice": 2, "cell": {"a": 4.384, "c": 9.819}, "sites": [["Nd", "2c", 0.25, 0.25, 0.2423], ["Ni", "2a", 0.75, 0.25, 0], ["Sb", "2b", 0.75, 0.25, 0.5], ["Sb", "2c", 0.25, 0.25, 0.8712]], "relaxed_in": "r²SCAN", "starting_structure": "a calculated one from the Materials Project"}, "ground_state": {"method": "r²SCAN", "program": "our DFT code", "energy_above_hull_meV_per_atom": 44, "magnetic_order_without_4f_moments": "none"}, "run_times": {"this_property": ["Our DFT code, r²SCAN single point with Bader charges (8 atoms, 486 k-points): 35 s on 4 vCPUs (AMD EPYC)."]}}